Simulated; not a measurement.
{"formula": "Na2MnSnCl6", "space_group": "R3", "property": "band gap", "method": {"name": "HSE06, without phonons or spin–orbit coupling, but for the values that name the coupling", "program": "dft"}, "notes": ["Whether the gap is direct is judged in the zone of the magnetic cell, which is twice as large as the crystal's primitive cell and folds its bands.", "Excitations within a partly filled d shell can absorb light far below this gap.", "That is with the moments along c, and is only an estimate, since a magnet's band edges may be other states in the two methods.", "The remaining notes are on the crystal's structure and ground state.", "r²SCAN+U+rVV10 can choose the wrong magnetic order, or give one to a crystal that really has none."], "values": {"band_gap_eV": 4.23, "gap_type": "indirect", "least_direct_gap_eV": 4.33, "band_gap_with_spin_orbit_eV": 4.12, "sizes_of_the_largest_moments_within_atomic_spheres_μB": {"Mn": 4.49}}, "structure": {"cell": {"a": 6.839, "c": 18.466}, "sites": [["Na", "3a", 0, 0, 0], ["Na", "3a", 0, 0, 0.4922], ["Mn", "3a", 0, 0, 0.6921], ["Sn", "3a", 0, 0, 0.1969], ["Cl", "9b", 0.0062, 0.363, 0.4278], ["Cl", "9b", 0.041, 0.6682, 0.2688]], "relaxed_in": "r²SCAN+U+rVV10 (U = 1.7 eV on Mn)", "starting_structure": "a calculated one from the Alexandria database"}, "ground_state": {"method": "r²SCAN+U+rVV10", "program": "dft", "energy_above_hull_meV_per_atom": 39, "band_gap_eV": 3.61, "band_gap_with_spin_orbit_eV": 3.51, "magnetic_order": "antiferromagnetic"}, "notes_on_the_results": {"notes": ["The gap with spin–orbit coupling is HSE06's, less the 0.11 eV that the coupling takes from the gap in r²SCAN+U+rVV10 on this structure."], "on_the_method": {"known_error": "We have no test on such salts of divalent manganese, and in our tests on ten ionic halides without moments, to which it gave 4 to 6 eV, HSE06 was 1.1 to 2.6 eV narrower than the measured band gap."}}, "run_times": {"this_property": ["HSE06 single point with band energies (20 atoms, 12 k-points, bands at 9 k-points, spin-polarised): 3.4 min on 16 vCPUs (Intel Xeon)."]}}